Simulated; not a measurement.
{"formula": "Bi3O4Cl", "space_group": "C2/c", "property": "relaxed structure and ground state", "method": {"name": "MS2", "program": "VASP 6.6.1", "in_general": "The crystal is relaxed with density functional theory in VASP, a plane-wave PAW code, using MS2, a meta-GGA functional, with spin. DFT starts from a learned potential's guess (PET-MAD or PET-OMat) where that lies near the starting structure, and from the starting structure too where the guess goes far. A few collinear magnetic orders are tried wherever a moment survives, and the relaxation keeps the starting symmetry unless such an order lowers it. All this is at 0 K, for perfectly ordered crystals, without zero-point energy, spin–orbit coupling, a Hubbard U or long-range dispersion forces. VASP gives the energies, forces and stresses, and our own optimiser moves the atoms and the cell, with the stress corrected for the finite cutoff. In our tests, runs on one structure settled in states up to 0.17 eV per atom apart, and volumes were up to 8% too small.", "caveats": ["Spin–orbit coupling, which is left out, may narrow this gap. In our tests on 266 insulators with bismuth, pooled over methods from PBE and r²SCAN to hybrids and G₀W₀, it took 0.45 eV off the gap in the median, and up to 1.7."]}, "values": {"volume_Å3_per_atom": 18.68, "density_g_per_cm3": 8.07, "formation_energy_eV_per_atom": -1.241, "band_gap_eV": 2.48, "least_direct_gap_eV": 2.56, "magnetic_order": "none"}, "structure": {"cell": {"a": 19.211, "b": 5.684, "c": 5.701, "beta": 106.29}, "sites": [["Bi", "4e", 0, 0.7085, 0.25], ["Bi", "8f", 0.1465, 0.2066, 0.4368], ["O", "8f", 0.0667, 0.4357, 0.4911], ["O", "8f", 0.0916, 0.0385, 0.1053], ["Cl", "4c", 0.25, 0.25, 0]], "relaxed_in": "MS2", "starting_structure": "a measured one from the Crystallography Open Database", "before_relaxation": {"space_group": "C2/c", "cell": {"a": 19.281, "b": 5.648, "c": 5.695, "beta": 105.65}, "sites": [["Bi", "4e", 0, 0.7075, 0.25], ["Bi", "8f", 0.1466, 0.2078, 0.4332], ["O", "8f", 0.0651, 0.4337, 0.4794], ["O", "8f", 0.0931, 0.0381, 0.1074], ["Cl", "4c", 0.25, 0.25, 0]]}}, "measured": ["Measured at an unlisted temperature: a = 19.281 Å, b = 5.648 Å, c = 5.695 Å and β = 105.65° (Zeitschrift für Kristallographie - New Crystal Structures 213, 695, 1998; COD 8101670). The relaxed volume is 0.1% larger. In the measured cell, the relaxed fractional coordinates put every atom within 0.07 Å of its measured place."], "notes_on_the_results": {"notes": ["Relaxed Bi₃O₄Cl: space group C2/c, 16 atoms in the primitive cell, 18.68 Å³ per atom, 8.07 g/cm³", "Neighbours: Bi1 has 8 O (4 at 2.22 to 2.36 and 4 at 2.70 to 2.85 Å). Bi2 has 3 O (1 at 2.10, 1 at 2.12 and 1 at 2.13 Å) and 4 Cl at 3.23 to 3.64 Å [distorted BiO₃ trigonal pyramid; 1 more O at 3.28 Å]. O1 has 3 Bi (1 at 2.10, 1 at 2.22 and 1 at 2.36 Å). O2 has 4 Bi (2 at 2.12 to 2.13 and 2 at 2.70 to 2.85 Å, the nearest two 121° apart). Cl has 8 Bi at 3.23 to 3.64 Å. The shortest Bi–Bi distance is 3.69 Å.", "Formation energy: −1.241 eV per atom, from rhombohedral Bi (space group R-3m), O₂ molecules and Cl₂ molecules.", "Magnetism: no moments survive from a start with parallel spins.", "Band gap (MS2): 2.48 eV, indirect, from the zone-boundary point k = (0.5, 0.5, 0) to the zone-boundary point k = (1, 0, 0). The least direct gap is 2.56 eV, at the zone-boundary point k = (1, 0, 0). Spin–orbit coupling, which is left out, may narrow this gap. In our tests on 266 insulators with bismuth, pooled over methods from PBE and r²SCAN to hybrids and G₀W₀, it took 0.45 eV off the gap in the median, and up to 1.7. Here k is in the reciprocal axes of the conventional cell."]}, "run_times": {"this_calculation": ["VASP, MS2 single point (16 atoms, 20 k-points, spin-polarised, light settings): 8.7 min on 4 vCPUs (AMD EPYC).", "The learned potential PET-OMat, finite-difference Hessian to precondition DFT's relaxation, 2 runs (16 atoms): 9 to 13 s each on 4 vCPUs.", "VASP, MS2 relaxation, 2 runs (16 atoms): 6.2 min (64 k-points, 3 steps) and 6.3 min (20 k-points, 6 steps) on 16 vCPUs (AMD EPYC).", "VASP, MS2 single point with band energies (16 atoms, 32 k-points, bands at 121 k-points): 11 min on 16 vCPUs (AMD EPYC).", "Together these used 6.7 vCPU-hours."]}}